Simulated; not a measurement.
{"reaction": "AuMe3(PH3) → AuMe3 + PH3", "what": "Loss of PH3 from trimethyl(phosphine)gold as a neutral molecule, in the gas", "ligands": {"Me": "methyl", "PH3": "phosphine"}, "about": "Each species is calculated as one uncharged molecule in vacuum, in its lowest form found, whatever its form in a real solid, liquid or vapour. Molecules are chosen to fill series, and some have never been made.", "series": ["Loss of PH3 from MMe3(PH3) as a neutral molecule, in the gas", "Loss of L from AuMe3L as a neutral molecule, in the gas"], "method": {"program": "The DFT code, in Gaussian basis sets, with all electrons and scalar relativity (X2C).", "structures": "Shapes, conformers and spins were searched with the learned potential OrbMol-v2. The lowest few of each spin were then relaxed in PBE0-D3(BJ), which also gave the harmonic vibrations. That used x2c-TZVPPall on C and H, and the energies' basis on other atoms.", "energies": "Single points on those structures, each with a search for lower electronic states, in x2c-TZVPPall (quadruple zeta from K on) with added diffuse functions, and with no counterpoise correction. Open shells are unrestricted, and so is a singlet where that lowers it. Each species has the spin that is lowest in ωB97M-V, which is the main method. ωB97M(2) is a double hybrid. Its second-order term can fail badly for a partly filled d shell, above all in the first row.", "CCSD(T)": "On restricted Hartree–Fock orbitals, in x2c-TZVPPall, plus MP2's change on going to x2c-QZVPPall with added diffuse functions. Hf to Hg instead have cc-pwCVTZ-PP and cc-pwCVQZ-PP, with core potentials. The valence is correlated, with any shells just under it, and the rest is frozen. It isn't extrapolated to a complete basis.", "thermal_terms": "An ideal gas at 1 bar, of rigid rotors with PBE0-D3(BJ)'s unscaled harmonic vibrations. The entropy of modes under about 100 cm⁻¹ is damped by Grimme's formula. Only one conformer counts, so entropies and free energies of floppy molecules are rough. All the methods share these terms, and the spin–orbit shift.", "charges_and_bond_orders": "Intrinsic charges and spin populations come from the DFT code's own form of intrinsic atomic orbitals, and bond orders are Wiberg–Mayer indices in similar orbitals.", "spin_orbit_coupling": "Its shift is that of self-consistent two-component PBE0, in a triple-zeta basis with spin–orbit core potentials on heavy atoms. A light degenerate radical has its first-order lowering instead, and a free F, Cl or Br atom has its hydride's shift plus that lowering (an atom's from the DFT code's built-in PBE atom)."}, "check_against_measurements": "On 25 measured binding enthalpies of neutral ligands (mostly CO on transition metals, and amines and ethers on group 13), ωB97M-V is off by a mean of 13 kJ/mol (12%), and misses the marks that were set beforehand. Its changes between like molecules are 52% off, and 23 of the 27 clear ones have the right sign. The other methods' mean errors are PBE0-D3(BJ) 14% (a miss), r²SCAN-D4 17% (a miss), ωB97M(2) 27% (a miss), CCSD(T) 9.9% on 18. CCSD(T)'s leaves out 2 cases with a free Cu atom or opposed spins, withheld by a rule made after this check showed that such values can be far off.", "check_of_the_search": "Of 139 random reactions that were searched again, with 2.5 times the effort and other random starts, 0 of 263 species and 2 of 32 saddles came out over 4 kJ/mol lower. The largest fall in a barrier was 41 kJ/mol (13%). The reaction enthalpies moved by a mean of 0.1 kJ/mol (0.04%). That leaves out 1 whose repeat hadn't ended.", "products_less_reactants": {"enthalpy_at_298_K_kJ_per_mol": {"ωB97M-V": 115.5, "PBE0-D3(BJ)": 121.7, "r²SCAN-D4": 119.9, "ωB97M(2)": 122.4, "CCSD(T)": 112.9}, "agreement": "The 5 values agree on its sign. They span 9 kJ/mol, or 8% of ωB97M-V's.", "its_parts_kJ_per_mol": {"ωB97M-V electronic energy": 126.3, "spin–orbit shift": -0.7, "PBE0-D3(BJ) zero-point energy": -12.8, "heating to 298 K": 2.8}, "PBE0-D3(BJ)_entropy_at_298_K_J_per_mol_K": 157, "ωB97M-V_Gibbs_energy_at_1_bar_kJ_per_mol": {"298 K": 69, "500 K": 37, "700 K": 6}, "D3(BJ)_dispersion's_part_of_PBE0's_value_kJ_per_mol": 13.4}, "the_broken_bond_in_PBE0-D3(BJ)": {"ligand": "PH3", "distances_Å": {"Au–P": 2.32}, "bond_order": 0.38, "relaxed_force_constant_N_per_m": 145, "ligand's_intrinsic_charge_e": 0.22, "ligand's_Bader_charge_e": 0.31, "electronic_energy_to_part_the_unrelaxed_fragments_kJ_per_mol": 149, "their_relaxation_afterwards_kJ_per_mol": {"the rest": -11, "the ligand": -6}}, "ceilings_on_the_rate": {"method": "A rough ceiling, as no path was searched: the equilibrium constant, times the rate at which the two products would rejoin if every collision of hard spheres 5 Å across did so, and at most kT/h. A barrier to rejoining, a change of spin or the need to line up makes the real rate lower, perhaps by powers of ten. It's the forward rate alone, in the high-pressure limit, so a small molecule at a reactor's pressure can be far slower, and a surface far faster. The rates aren't checked against measurements, and an error of 10 kJ/mol changes one 8-fold at 300 °C. The methods share their entropies, whose error can be tenfold too, and isn't in the spread.", "200 °C": {"log10_of_the_rate_per_s": {"ωB97M-V": 5.3, "PBE0-D3(BJ)": 4.6, "r²SCAN-D4": 4.8, "ωB97M(2)": 4.6, "CCSD(T)": 5.6}, "spread_across_methods_in_powers_of_ten": 1.0, "in_ωB97M-V": {"set_by": "the products' parting", "ΔH_kJ_per_mol": 114, "log10_of_the_prefactor_of_exp(−ΔH/RT)_per_s": 17.9}}, "300 °C": {"log10_of_the_rate_per_s": {"ωB97M-V": 7.5, "PBE0-D3(BJ)": 6.9, "r²SCAN-D4": 7.1, "ωB97M(2)": 6.9, "CCSD(T)": 7.7}, "spread_across_methods_in_powers_of_ten": 0.9, "in_ωB97M-V": {"set_by": "the products' parting", "ΔH_kJ_per_mol": 113, "log10_of_the_prefactor_of_exp(−ΔH/RT)_per_s": 17.8}}, "400 °C": {"log10_of_the_rate_per_s": {"ωB97M-V": 9.0, "PBE0-D3(BJ)": 8.5, "r²SCAN-D4": 8.7, "ωB97M(2)": 8.5, "CCSD(T)": 9.2}, "spread_across_methods_in_powers_of_ten": 0.7, "in_ωB97M-V": {"set_by": "the products' parting", "ΔH_kJ_per_mol": 111, "log10_of_the_prefactor_of_exp(−ΔH/RT)_per_s": 17.7}}}, "species": [{"species": "AuMe3(PH3)", "name": "trimethyl(phosphine)gold", "formula": "C3H12AuP", "spin": "singlet", "spins_tried": ["singlet", "triplet"], "starts_relaxed": {"by the learned potential": 38, "by DFT, until clearly higher": 4}, "in_PBE0-D3(BJ)": {"bonds_to_the_centre": [{"ligand": "Me", "count": 1, "distances_Å": {"Au–C": 2.118}, "bond_order": 0.48, "relaxed_force_constant_N_per_m": 201, "ligand's_intrinsic_charge_e": -0.44}, {"ligand": "Me", "count": 1, "distances_Å": {"Au–C": 2.054}, "bond_order": 0.63, "relaxed_force_constant_N_per_m": 246, "ligand's_intrinsic_charge_e": -0.26}, {"ligand": "Me", "count": 1, "distances_Å": {"Au–C": 2.107}, "bond_order": 0.5, "relaxed_force_constant_N_per_m": 209, "ligand's_intrinsic_charge_e": -0.43}, {"ligand": "PH3", "count": 1, "distances_Å": {"Au–P": 2.32}, "bond_order": 0.38, "relaxed_force_constant_N_per_m": 145, "ligand's_intrinsic_charge_e": 0.22}], "angles_degrees": {"C–Au–C": [88, 176], "C–Au–P": [89, 95, 177]}, "centre's_charge_e": {"intrinsic": 0.92, "Bader": 0.33}, "dipole_moment_D": 3.62, "highest_filled_level_eV": -6.4, "orbital_gap_eV": 5.72, "zero_point_energy_kJ_per_mol": 357.9, "entropy_at_298_K_J_per_mol_K": 427, "strongest_harmonic_infrared_bands_[cm⁻¹,km/mol]": [[525, 42], [1005, 154], [2453, 60], [3031, 98], [3129, 42]], "atoms_Å": "Au 0.000 0.000 0.000; C 0.588 -1.374 -1.500; H -0.288 -1.922 -1.851; H 1.075 -0.930 -2.372; H 1.282 -2.095 -1.060; C -1.234 -1.461 0.751; H -2.173 -1.406 0.198; H -1.429 -1.297 1.809; H -0.785 -2.441 0.593; C -0.662 1.249 1.562; H -0.387 2.299 1.441; H -1.749 1.187 1.646; H -0.232 0.890 2.500; P 1.408 1.588 -0.935; H 1.122 1.981 -2.257; H 1.592 2.864 -0.361; H 2.758 1.227 -1.112"}}, {"species": "AuMe3", "name": "trimethylgold", "formula": "C3H9Au", "spin": "singlet", "spins_tried": ["singlet", "triplet"], "starts_relaxed": {"by the learned potential": 22, "by DFT, until clearly higher": 2}, "in_PBE0-D3(BJ)": {"bonds_to_the_centre": [{"ligand": "Me", "count": 2, "distances_Å": {"Au–C": 2.084}, "bond_order": 0.49, "relaxed_force_constant_N_per_m": 219, "ligand's_intrinsic_charge_e": -0.46}, {"ligand": "Me", "count": 1, "distances_Å": {"Au–C": 2.013}, "bond_order": 0.89, "relaxed_force_constant_N_per_m": 255, "ligand's_intrinsic_charge_e": 0.02}], "angles_degrees": {"C–Au–C": [90, 94, 176]}, "centre's_charge_e": {"intrinsic": 0.9, "Bader": 0.42}, "dipole_moment_D": 0.74, "highest_filled_level_eV": -6.49, "orbital_gap_eV": 3.96, "zero_point_energy_kJ_per_mol": 282.2, "entropy_at_298_K_J_per_mol_K": 374, "strongest_harmonic_infrared_bands_[cm⁻¹,km/mol]": [[505, 136], [3008, 46], [3087, 36], [3092, 36], [3118, 40]], "atoms_Å": "Au 0.000 0.000 0.000; C -0.907 1.196 1.446; H -0.396 1.160 2.411; H -0.978 2.241 1.136; H -1.928 0.822 1.597; C 1.737 0.982 0.265; H 1.510 2.037 0.142; H 2.047 0.755 1.282; H 2.440 0.614 -0.476; C 0.785 -1.257 -1.460; H 1.640 -1.835 -1.098; H 1.098 -0.709 -2.353; H 0.007 -1.970 -1.762"}}, {"species": "PH3", "name": "phosphine", "formula": "H3P", "smiles": "P", "spin": "singlet"}], "run_times": ["search over shapes, conformers and spins, with the learned potential OrbMol-v2, 3 runs (4 to 17 atoms): 8 to 129 s each on 4 vCPUs (AMD EPYC).", "PBE0-D3(BJ) relaxations and vibrations, in the DFT code, 2 runs (13 to 17 atoms): 143 to 377 s each on 8 vCPUs (AMD EPYC).", "single points in four functionals, with PBE0's charges and bond orders, in the DFT code, 2 runs (13 to 17 atoms): 111 to 184 s each on 8 vCPUs (AMD EPYC).", "PBE0-D3(BJ) relaxations and vibrations, in the DFT code (4 atoms): 8 s on 4 vCPUs (AMD EPYC).", "single points in four functionals, with PBE0's charges and bond orders, in the DFT code (4 atoms): 8 s on 4 vCPUs (AMD EPYC).", "PBE0 single points without and with spin–orbit coupling, in the DFT code (17 atoms): 9 s on 8 vCPUs (AMD EPYC).", "CCSD(T) in a triple-zeta basis, and MP2 in a quadruple-zeta one, in the DFT code, 2 runs (13 to 17 atoms): 94 to 299 s each on 16 vCPUs (AMD EPYC).", "PBE0 single points without and with spin–orbit coupling, in the DFT code, 2 runs (4 to 13 atoms): 3 to 10 s each on 4 vCPUs (AMD EPYC).", "CCSD(T) in a triple-zeta basis, and MP2 in a quadruple-zeta one, in the DFT code (4 atoms): 4 s on 4 vCPUs (AMD EPYC).", "PBE0-D3(BJ) single points of the two unrelaxed fragments, in the DFT code (13 atoms): 18 s on 4 vCPUs (AMD EPYC)."]}